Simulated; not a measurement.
{"material": "amorphous Ge₂₅Se₇₀S₅", "family": "selector and phase-change alloys", "design": {"base": "Se", "second": "Ge", "second_percent": 25, "third": "S", "third_percent": 5, "fourth": null, "fourth_percent": 0}, "nominal_atomic_percent": {"Ge": 25.0, "S": 5.0, "Se": 70.0}, "method": "One cell of this glass, which learned potentials quenched from the melt and DFT then relaxed. One cell's values scatter about the glass's. The melts were cooled under a load, which was chosen to bring six trial glasses near their measured densities. So fast a quench leaves more disorder than a real glass has, and the composition may really crystallise or unmix. VASP then calculated the cells in r²SCAN+rVV10 at one k-point, without spin. A learned potential proposes how the ions follow a strain or a field, and directions in which it slides are pinned. That can leave one cell's modulus a fifth too high. The moduli are Voigt's averages, an upper bound. Neighbours are counted within 0.4 Å of the sum of their covalent radii but not across four-membered rings, and their means are over the atoms. The mean bond length averages each kind of bond's median. The formation energy is from the elements' crystals and molecules, with no correction. The electrons' responses are plain r²SCAN's. The spectrum is of independent electrons on a finer mesh, with the empty bands raised by HSE06's shift. Tauc's line is fitted where α is 100,000 to 400,000 per cm. The index is at 1550 nm, from that spectrum alone. The index leaves out the defects' absorption, below the Tauc gap or under 0.25 eV in r²SCAN. A nearly gapless cell's index can be a fifth from the others'.", "check_against_measurements": {"summary": "Against measurements on chalcogenide films and glasses, this method's mean error, and its root-mean-square error in a change, were: density 3% low and 4% (32 cases, and 1 with no value); Young's modulus 14% low and 20% (32 cases); index 7% high and 11% (18 cases); dielectric constant κ 4% high and 24% (8 cases, and 2 with no value); Tauc gap 22% low and 29% (27 cases). Over amorphous materials of all sorts, they were 1% high and 2% for 50 bond lengths, and 1% high and 13% for 53 coordination numbers. Between like materials the Tauc gap did no better than predicting no change. There were too few cases to judge dielectric constant κ. No formation energy or thermal conductivity was compared.", "properties": {"density": {"bar": "met", "least_change_taken_as_resolved": "10%"}, "Young's modulus": {"bar": "missed, with an error in a change of 20%, against a bar of 13% and 44% for predicting no change", "least_change_taken_as_resolved": "22%"}, "refractive index": {"bar": "missed, with an error in a change of 11%, against a bar of 3.5% and 22% for predicting no change", "least_change_taken_as_resolved": "13%"}, "mean bond length": {"bar": "missed, with an error in a change of 2.7% among films, against a bar of 2% and 22% for predicting no change", "least_change_taken_as_resolved": "4%"}, "mean coordination number": {"bar": "missed, with an error in a change of 13% (15% among films), against a bar of 10% and 69% for predicting no change", "least_change_taken_as_resolved": "17%"}}, "failed": {"Tauc gap, between like materials": "an error in a change of 29%, against a bar of 9% and 24% for predicting no change"}}, "atoms_in_the_cell": {"Ge": 25, "S": 5, "Se": 70}, "density_g_per_cm3": 3.982, "youngs_modulus_gpa": 11.557, "mean_coordination": 2.5, "mean_bond_length_angstrom": 2.364, "formation_energy_ev_per_atom": -0.156, "bulk_modulus_gpa": 8.447, "shear_modulus_gpa": 4.543, "failures": [], "structure_from_the_learned_potential": {"cubic_cell_side_angstrom": 14.545, "positions_angstrom": {"Ge": [[10.124, 10.754, 4.046], [14.185, 3.358, 4.48], [3.984, 5.241, 9.962], [10.531, 6.11, 11.481], [9.193, 0.604, 7.139], [11.58, 5.356, 3.029], [3.091, 6.676, 1.489], [12.355, 0.115, 8.732], [14.515, 9.478, 11.381], [3.634, 3.244, 2.553], [11.719, 13.225, 2.383], [1.219, 14.091, 9.464], [5.845, 1.542, 6.097], [11.542, 0.739, 14.247], [7.277, 6.703, 10.002], [9.742, 7.656, 4.955], [4.324, 9.98, 5.88], [4.854, 7.334, 7.421], [0.941, 8.906, 14.187], [3.946, 13.012, 11.637], [4.877, 13.357, 5.409], [8.48, 8.835, 12.584], [6.181, 11.837, 13.931], [12.029, 4.001, 14.136], [3.952, 1.822, 10.578]], "S": [[11.947, 3.505, 4.195], [3.155, 6.038, 8.036], [14.496, 2.34, 6.459], [5.516, 14.274, 7.345], [8.812, 9.036, 3.519]], "Se": [[10.734, 13.042, 9.478], [2.998, 13.766, 13.731], [1.927, 4.601, 1.564], [9.734, 3.436, 14.536], [9.622, 10.736, 13.348], [2.313, 8.35, 3.005], [11.029, 0.889, 2.017], [5.073, 13.746, 0.299], [2.173, 10.822, 5.235], [11.838, 7.073, 9.695], [6.893, 6.172, 7.723], [2.913, 7.625, 13.875], [5.451, 3.41, 9.677], [13.465, 2.117, 14.075], [1.262, 8.008, 10.035], [6.488, 10.006, 0.878], [5.517, 0.122, 11.012], [9.621, 12.131, 2.245], [11.954, 13.096, 13.484], [5.616, 4.894, 0.077], [5.372, 2.733, 0.987], [9.238, 5.386, 2.564], [10.515, 6.519, 7.916], [2.511, 1.279, 3.315], [5.422, 6.316, 1.937], [13.209, 10.852, 9.939], [8.714, 13.69, 5.34], [2.504, 13.11, 5.669], [14.234, 13.574, 7.734], [8.576, 4.909, 10.847], [4.783, 4.351, 4.379], [1.182, 10.872, 12.879], [0.402, 4.052, 7.822], [4.675, 9.573, 8.212], [12.849, 12.709, 4.396], [12.489, 10.387, 4.075], [9.681, 8.62, 7.098], [12.305, 4.615, 11.898], [13.575, 8.076, 13.049], [12.823, 5.702, 1.043], [13.958, 5.779, 6.604], [4.093, 3.117, 6.244], [5.919, 11.345, 4.823], [8.281, 8.83, 10.222], [2.6, 12.226, 9.848], [1.264, 9.351, 8.077], [8.82, 14.401, 9.373], [13.15, 1.464, 10.532], [13.314, 12.534, 0.767], [2.033, 4.6, 11.161], [4.986, 10.966, 12.079], [4.677, 7.783, 5.084], [0.31, 8.962, 1.921], [0.266, 1.799, 2.798], [11.393, 1.484, 7.064], [7.927, 2.54, 6.597], [5.16, 6.999, 11.054], [9.65, 11.686, 6.201], [2.9, 2.833, 12.454], [9.775, 1.678, 12.978], [14.485, 14.307, 11.432], [13.488, 9.628, 7.946], [8.276, 12.661, 13.129], [6.395, 8.415, 13.71], [12.022, 7.298, 4.342], [8.571, 5.604, 4.81], [0.653, 5.494, 4.583], [2.413, 1.47, 8.791], [10.129, 7.357, 13.434], [5.649, 0.503, 3.926]]}}, "structure_relaxed_by_dft": {"cubic_cell_side_angstrom": 14.627, "positions_angstrom": {"Ge": [[10.321, 10.816, 4.078], [14.205, 3.331, 4.536], [3.949, 5.352, 9.829], [10.47, 6.204, 11.56], [9.274, 0.55, 7.163], [11.601, 5.389, 3.134], [3.17, 6.665, 1.54], [12.406, 0.042, 8.866], [14.6, 9.382, 11.383], [3.602, 3.258, 2.578], [12.046, 13.224, 2.48], [1.193, 14.181, 9.601], [5.979, 1.635, 6.114], [11.739, 0.736, 14.494], [7.223, 6.885, 10.012], [9.765, 7.754, 5.016], [4.451, 10.082, 5.602], [4.823, 7.47, 7.288], [0.99, 8.763, 14.234], [3.912, 13.127, 11.779], [5.074, 13.462, 5.47], [8.539, 8.966, 12.641], [6.169, 11.875, 14.035], [11.951, 4.063, 14.311], [3.867, 1.912, 10.578]], "S": [[11.951, 3.531, 4.302], [3.143, 6.113, 7.863], [14.555, 2.316, 6.515], [5.616, 14.46, 7.398], [8.94, 9.154, 3.527]], "Se": [[10.781, 13.056, 9.589], [2.974, 13.695, 13.928], [1.921, 4.628, 1.573], [9.753, 3.335, 0.269], [9.647, 10.884, 13.422], [2.248, 8.252, 3.096], [11.457, 0.858, 2.226], [5.112, 13.839, 0.27], [2.483, 11.051, 4.66], [11.795, 7.035, 9.727], [6.88, 6.345, 7.725], [3.091, 7.706, 14.046], [5.386, 3.475, 9.616], [13.522, 2.279, 14.162], [1.271, 8.218, 9.766], [6.534, 10.011, 0.845], [5.422, 0.248, 11.194], [9.924, 12.185, 2.234], [12.145, 13.167, 13.695], [5.487, 4.824, 14.598], [5.288, 2.697, 0.951], [9.265, 5.468, 2.645], [10.43, 6.548, 7.959], [2.507, 1.36, 3.52], [5.514, 6.268, 1.843], [12.99, 10.701, 10.219], [8.884, 13.777, 5.287], [2.776, 13.008, 5.935], [14.288, 13.533, 7.919], [8.448, 5.091, 10.968], [4.907, 4.391, 4.289], [1.069, 10.788, 12.968], [0.485, 4.015, 7.868], [4.472, 9.724, 7.975], [13.103, 12.672, 4.523], [12.676, 10.351, 4.186], [9.667, 8.712, 7.167], [12.107, 4.578, 12.022], [14.012, 7.63, 12.897], [12.775, 5.784, 1.11], [14.058, 5.747, 6.715], [4.312, 3.303, 6.279], [6.237, 11.487, 4.94], [8.293, 8.984, 10.276], [2.552, 12.298, 10.022], [0.942, 9.694, 7.954], [8.803, 14.313, 9.342], [13.146, 1.438, 10.657], [13.573, 12.509, 0.805], [1.968, 4.758, 11.018], [5.055, 11.09, 12.109], [4.85, 7.842, 4.916], [0.269, 8.709, 1.874], [0.269, 1.762, 2.873], [11.489, 1.386, 7.15], [8.095, 2.551, 6.639], [5.059, 7.136, 10.967], [9.839, 11.799, 6.205], [2.847, 3.073, 12.398], [9.807, 1.545, 13.371], [14.577, 14.449, 11.577], [13.238, 9.756, 8.066], [8.251, 12.779, 13.288], [6.45, 8.486, 13.696], [12.058, 7.309, 4.481], [8.529, 5.734, 4.867], [0.593, 5.479, 4.651], [2.38, 1.436, 8.778], [10.241, 7.545, 13.487], [5.734, 0.579, 3.963]]}}, "run_times": ["melt and quench on a learned NEP in LAMMPS, and an anneal on PET-MAD-S 1.6, 6 runs (100 atoms): 1,013 to 1,181 s each on 4 vCPUs (AMD EPYC).", "r²SCAN+rVV10 relaxation in VASP, 6 runs (100 atoms): 610 to 1,717 s each on 16 vCPUs (AMD EPYC, Intel Xeon).", "r²SCAN response to a field in VASP, 4 runs (100 atoms): 1,202 to 1,929 s each on 16 vCPUs (Intel Xeon).", "r²SCAN+rVV10 force constants in VASP, 4 runs (100 atoms): 598 to 947 s each on 16 vCPUs (AMD EPYC, Intel Xeon).", "r²SCAN+rVV10 elastic constants in VASP, 6 runs (100 atoms): 737 to 1,192 s each on 16 vCPUs (AMD EPYC, Intel Xeon).", "HSE06 levels in VASP, 4 runs (100 atoms): 155 to 187 s each on 16 vCPUs (AMD EPYC, Intel Xeon).", "r²SCAN optical spectrum in VASP, 4 runs (100 atoms): 410 to 1,682 s each on 16 vCPUs (AMD EPYC, Intel Xeon)."]}